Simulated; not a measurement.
{"formula": "Sr3YMg4", "space_group": "P4/mmm", "property": "surface energy and work function", "of": {"face": "(0 0 1)", "terminations": ["Mg, with Sr at 2.17 Å beneath it as cut", "Sr, with Mg at 2.25 Å and Y at 3.96 Å beneath it as cut"]}, "method": {"name": "r²SCAN on a slab", "program": "dft", "known_error": "In our r²SCAN tests on four faces of Fe and Ni, work functions were 0.25 to 1.0 eV too low, and Fe's mean surface energy matched measurement; other magnets' are untested."}, "notes": ["The slab was started in the crystal's magnetic order, and no other was tried at the face.", "The surface stress is rough: in our test on one face of a metal, it went from 0.8 to 1.9 N/m with the mesh and the thickness.", "The cut breaks 24.3 Sr–Mg (3.63 Å) bonds per nm², for the two new faces together.", "The slab's two sides differ, so its energy and stress are their means, and any pair of numbers is in the order of the terminations.", "The slab is bare and stoichiometric. A learned potential (PET-OMat) chose its cut and starting positions, from which r²SCAN relaxed it, with its middle held. A reconstruction may have been missed, and no other thickness was tried."], "caution": "The crystal's structure or ground state is in some doubt; see the notes after the results.", "values": {"mean_surface_energy_J_per_m2": 0.63, "work_function_eV": [3.37, 2.86], "mean_tensile_surface_stress_averaged_over_directions_N_per_m": 0.7, "outer_atoms_move_out_from_slab_middle_A": [{"Mg": 0.09}, {"Sr": -0.04}]}, "structure": {"cell": {"a": 4.054, "c": 16.708}, "sites": [["Sr", "1a", 0, 0, 0], ["Sr", "2g", 0, 0, 0.2632], ["Y", "1b", 0, 0, 0.5], ["Mg", "2h", 0.5, 0.5, 0.1298], ["Mg", "2h", 0.5, 0.5, 0.3978]], "relaxed_in": "r²SCAN", "starting_structure": "a calculated one from the Alexandria database", "slab": {"atoms": 8, "thickness_A": 16.7, "surface_cell": {"a": 4.05, "b": 4.05, "gamma": 90.0}}}, "ground_state": {"method": "r²SCAN", "program": "dft", "energy_above_hull_meV_per_atom": 41, "magnetic_order": "ferromagnetic", "kind_of_order_is_decided_in_this_method": false}, "notes_on_the_results": {"notes": ["Another cut of this face gives 0.62 J/m², as the mean of its two sides.", "The remaining notes are on the crystal's structure and ground state.", "The magnetic order is undecided, since a rougher run with opposed spins, which are slight within the atomic spheres, ended near or below parallel spins and wasn't followed up. DFT often gives a metal weak moments that the real one lacks, so this one's may not be real."]}, "run_times": {"this_property": ["The learned potential PET-OMat, first guess at the structure, which DFT may not use (8 atoms): 11 s on 4 vCPUs (AMD EPYC).", "The learned potential PET-OMat, screening and relaxations of candidate slabs, 3 runs (at most 96 atoms): from 40 s (1 face) to 3.8 min (15 faces) on 16 vCPUs (AMD EPYC), summing to 5.5 min.", "r²SCAN relaxation in a fixed cell, 9 runs (spin-polarised, cell with vacuum): from 17 s (8 atoms, 81 k-points, 3 steps) to 7.2 min (48 atoms, 18 k-points, 5 steps) on 16 vCPUs, summing to 27 min.", "r²SCAN single point, 2 runs (8 atoms, 196 k-points, spin-polarised, cell with vacuum): 2.8 min each on 4 vCPUs (Intel Xeon).", "r²SCAN single point, 10 runs (spin-polarised): from 16 s (8 atoms, 784 k-points) to 8.6 min (24 atoms, 56 k-points, cell with vacuum) on 16 vCPUs, summing to 38 min.", "Together these used 19 vCPU-hours.", "These runs were for 8 cuts of its faces together."]}}